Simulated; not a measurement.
{"material": "amorphous Al₆₂Si₂₈Zr₁₀ oxide", "nominal_atomic_percent": {"Al": 23.05, "O": 62.83, "Si": 10.41, "Zr": 3.72}, "how_its_cells_were_made": "The learned potential PET-MAD-S 1.6 cooled 6 melts of about 100 atoms (starting temperature 3400 to 4200 K) at 75 to 93 K/ps, with its pressure corrected to DFT's, to 45% of their starting temperature, and then to 300 K in a few ps. VASP, in r²SCAN+rVV10 without spin, then relaxed each glass's atoms and volume at 0 K. Springs kept the hot anions from pairing. So fast a quench leaves more disorder than a real glass has, and the composition may really crystallise or unmix.", "cell": "Number 2 of 6. One cell's values scatter about the glass's.", "atoms_in_the_cell": {"Al": 24, "O": 64, "Si": 11, "Zr": 3}, "structure": {"method": "A learned potential's quench, last relaxed in r²SCAN+rVV10 by our DFT code.", "cubic_cell_side_angstrom": 10.62, "positions_angstrom": {"Al": [[10.56, 1.26, 10.36], [6.27, 4.27, 10.2], [3.09, 4.92, 5.4], [8.49, 2.73, 9.36], [3.31, 3.56, 0.79], [8.89, 5.7, 8.52], [0.59, 4.33, 10.22], [2.0, 8.65, 1.01], [1.14, 10.2, 5.86], [3.72, 2.05, 3.53], [3.54, 7.48, 7.68], [4.07, 6.38, 10.41], [9.72, 1.11, 7.52], [8.12, 9.93, 5.47], [3.65, 5.98, 2.76], [8.41, 3.35, 3.43], [6.05, 9.69, 7.78], [3.5, 4.33, 8.48], [0.74, 9.05, 8.52], [1.02, 0.38, 2.88], [7.95, 2.56, 6.11], [4.72, 9.37, 0.87], [6.42, 7.51, 9.45], [9.61, 5.29, 5.71]], "O": [[8.88, 3.76, 5.13], [8.54, 1.65, 3.19], [0.5, 2.21, 7.3], [1.53, 4.25, 1.04], [6.83, 9.72, 4.35], [0.79, 8.24, 10.32], [1.09, 9.27, 2.38], [9.62, 4.13, 2.5], [3.59, 0.29, 8.89], [3.89, 2.36, 7.47], [8.58, 0.88, 6.02], [9.25, 0.92, 9.28], [6.19, 8.42, 0.3], [3.32, 6.77, 5.89], [8.64, 2.64, 7.66], [0.24, 10.59, 4.4], [9.02, 9.71, 2.81], [7.85, 4.47, 9.31], [5.72, 6.0, 9.92], [10.17, 4.81, 7.44], [6.94, 2.31, 10.18], [2.99, 7.5, 3.23], [7.9, 7.22, 8.63], [0.37, 6.83, 1.75], [10.1, 7.89, 8.0], [5.35, 9.07, 2.52], [5.25, 0.43, 0.55], [2.55, 2.09, 0.11], [1.55, 8.57, 5.12], [2.31, 8.62, 7.91], [2.59, 0.44, 6.24], [10.2, 5.83, 10.0], [7.78, 0.2, 0.99], [2.98, 10.16, 0.79], [5.18, 5.51, 3.37], [6.28, 2.82, 6.31], [3.94, 3.2, 4.93], [6.75, 10.46, 9.13], [6.71, 3.43, 3.65], [9.31, 8.59, 5.55], [8.5, 7.33, 3.17], [4.3, 4.64, 6.87], [2.14, 1.64, 3.04], [4.43, 3.81, 9.89], [8.84, 7.9, 0.54], [2.49, 5.0, 3.71], [8.5, 6.34, 6.57], [4.27, 8.98, 4.94], [0.12, 10.25, 7.29], [10.57, 6.13, 4.48], [4.77, 0.73, 3.83], [10.11, 3.0, 10.2], [4.38, 3.16, 2.25], [6.51, 4.43, 1.28], [3.57, 7.9, 0.51], [10.39, 0.87, 1.5], [3.64, 5.39, 1.13], [7.52, 9.08, 6.97], [1.69, 4.06, 8.78], [5.19, 8.16, 8.22], [5.12, 0.12, 6.82], [1.66, 4.33, 6.16], [1.16, 0.15, 9.73], [3.31, 6.12, 8.82]], "Si": [[5.27, 9.86, 3.97], [0.82, 3.74, 7.37], [3.02, 7.99, 4.77], [2.69, 0.6, 10.19], [6.64, 0.71, 10.47], [8.71, 7.89, 7.13], [3.71, 0.7, 7.32], [8.89, 0.56, 2.13], [4.77, 3.14, 6.32], [5.73, 4.16, 2.64], [10.25, 7.22, 0.3]], "Zr": [[0.62, 5.07, 2.77], [7.52, 8.49, 2.02], [10.3, 8.25, 3.77]]}}, "density": {"method": "The volume that VASP's r²SCAN+rVV10 gave after the learned potential's quench.", "known_error": "It was 4% from the measured density (root mean square) in 45 oxide glasses and dense films.", "g_per_cm3": 3.13}, "thermal_conductivity": {"method": "Calculated by the harmonic theory of Allen and Feldman, in r²SCAN+rVV10 without spin, by our plane-wave PAW DFT code. That relaxed the cell's atoms again at its volume, to 0.003 eV/Å, and found its force constants by perturbation theory, at 500 eV and Γ. They were interpolated to 4×4×4 wavevectors, with the long-ranged forces of the Born charges. A mode's diffusivity sums its couplings to the others by the heat flux, and we gave that sum's delta function a Gaussian's standard deviation of 1.5 meV, which is four spacings of the lower half of the modes. The modes have Bose–Einstein statistics, and the structure is frozen at every temperature. Anharmonicity, the long free paths of sound waves, any electrons' heat and a film's interfaces are left out.", "known_error": "It usually reads low, and it failed its check on films. For about 55 bulk oxide glasses at room temperature, it gave a median 0.8 of the measured value, and 0.65 to 1.1 for eight in ten. About a quarter of those were measured as diffusivities, which we multiplied by our own heat capacities. For 19 oxide and nitride films the median was 0.8 too, but that range was 0.5 to 1.6, and it predicted the changes between one laboratory's films no better than assuming none. In–Zn and In–Ga–Zn oxides read 0.45 to 0.75, and no oxide of Hf or Zr could be checked. Other temperatures are nearly unchecked, and the cold values can be much lower still, as Si₃N₄'s was at 100 K.", "at_300_k_w_per_m_k": 1.17, "along_x_y_and_z_at_300_k_w_per_m_k": [1.21, 1.14, 1.17], "by_temperature_w_per_m_k": {"100 K": 0.498, "150 K": 0.749, "200 K": 0.936, "250 K": 1.07, "300 K": 1.17, "400 K": 1.3, "500 K": 1.38, "600 K": 1.43}}, "dielectric_response": {"method": "Perturbation theory in r²SCAN+rVV10 by our DFT code, on a shifted 2×2×2 mesh, with the ions' part from the harmonic modes at Γ. One soft mode can dominate that part in a cell.", "known_error": "These weren't themselves checked against measurements. In 356 oxide cells both constants were a median 2% above those of a method in VASP, whose static constant erred by about 25% against measured oxides. That one was 1.6 to 1.8 times too high for five of nine films with much La or Zr, and only 0.4 to 0.6 of the four highest measured constants, those of Nb₂O₅, SrTa₂O₆, LaLuO₃ and a bismuth borate.", "electronic_dielectric_constant": 2.79, "static_dielectric_constant": 8.08, "mean_born_charges_e": {"Al": 2.82, "O": -1.82, "Si": 3.25, "Zr": 4.44}}, "run_times": ["r²SCAN+rVV10 relaxation, perturbation theory with a field and Allen–Feldman sums in our DFT code (102 atoms): 367 s on 16 vCPUs (AMD EPYC)."]}